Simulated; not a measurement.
{"formula": "Ga2O3", "space_group": "R-3c", "property": "a dopant's or impurity's charge states, levels and formation energy", "of": {"defect": "interstitial Zn"}, "series": ["Guests between the atoms in Ga2O3 (R-3c)", "Zn between the atoms in different crystals"], "results": {"r²SCAN": {"method": {"name": "r²SCAN supercell at one k-point, searched from several starting structures in PBEsol, corrected for its size, and set against HSE06's band edges, with the energies of the states that are stable or nearly so from a larger supercell of 190 atoms", "program": "VASP 6.6.1 for the supercells and the alignment of the band edges, and our DFT code for the host's permittivities, gap in HSE06 and competing phases, with our own scripts for the search, the relaxations and the size correction", "known_error": "As it's run here, against 10 measured levels of interstitials (all in Si or Ge), this method was 0.08 eV off on average, or 7% of the gap (18% at worst), where guessing mid-gap is 27% off. Any that it didn't find in the gap (2) count as at its edge. That passed our mark. The tests of the method as it's run here weren't blind: the calculation, and our rules for which values count, were refined after results on those cases had been seen, though nothing was fitted to them. Formation energies were checked only for 8 interstitial 3d metals in Si, and were 0.43 eV (16%) from measured ones on average, and mostly too low.", "formation_energies": "They are VASP's, all lowered by 0.19 eV, which is our DFT code's difference from it on single points at a charge of +2, each with its own elements. That is because VASP's PAW files here are lighter."}, "values": {"host_band_gap_in_HSE06_eV": 4.64, "stable_charges": [2, 1, 0], "further_charges_may_be_stable": true, "transition_levels": [{"charges": "+2/+1", "rests_on": "a hydrogen-like model with r²SCAN's band mass", "above_valence_band_eV": 4.57, "below_conduction_band_eV": 0.07, "kind": "shallow donor"}, {"charges": "+1/0", "rests_on": "a hydrogen-like model with r²SCAN's band mass", "above_valence_band_eV": 4.62, "below_conduction_band_eV": 0.02, "kind": "shallow donor"}], "formation_energy_with_fermi_level_at_valence_band_top_eV": {"+2": -3.6, "+1": 0.97, "0": 5.59}, "formation_energy_with_fermi_level_in_mid_gap_eV": 1.04, "growth_for_these_energies": {"favours_the_defect": "most", "chemical_potentials_from_elements_at_0_K_eV": {"Zn": -0.41}, "in_equilibrium_with": ["solid GaO from our own calculations", "solid ZnGa₂O₄ from the Materials Project"]}}, "bader_charges": {"method": "Bader's partition of r²SCAN's density in our DFT code, on VASP's structures and spins, in units of e. They are usually much smaller than formal charges.", "by_the_cell's_charge": {"+2": {"guest": 1.3, "nearest_neighbours": [{"element": "Ga", "count": 2, "mean_charge": 1.98, "in_the_perfect_crystal": 2.01}, {"element": "O", "count": 6, "mean_charge": -1.33, "in_the_perfect_crystal": -1.34}]}}}, "second_code": {"method": "Our DFT code repeated the stable states in r²SCAN as single points on VASP's structures and spins, with its own PAW files and its own energies of the elements. It then searched each for a lower electronic state, with the spin free and the atoms held. The structures, the band edges, any change in a larger supercell and any hydrogen-like estimate are taken from the first calculation, so those aren't checked.", "formation_energy_from_the_elements_in_mid_gap": {"dft_eV": 0.62, "difference_as_percent": -23.4}, "search_by_charge": {"+2": "It found no state more than 0.05 eV lower."}}}, "HSE06": {"method": {"name": "HSE06 supercell at one k-point, with the atoms relaxed from where r²SCAN left them after a search in PBEsol, and corrected for its size, with r²SCAN's changes of energy in a larger supercell of 190 atoms", "program": "Our DFT code, after the semilocal runs in VASP 6.6.1, with our own scripts for the search, the relaxations and the size correction", "known_error": "As it's run here, against 9 measured levels of interstitials (all in Si or Ge), this method was 0.13 eV off on average, or 12% of the gap (28% at worst), where guessing mid-gap is 26% off. Any that it didn't find in the gap (2) count as at its edge. That missed our pass mark, since it lacked over a fifth of the levels. It gave no value for 1 more. The tests of the method as it's run here weren't blind: the calculation, and our rules for which values count, were refined after results on those cases had been seen, though nothing was fitted to them."}, "values": {"host_band_gap_eV": 4.64, "stable_charges": [2, 1, 0], "further_charges_may_be_stable": true, "transition_levels": [{"charges": "+2/+1", "rests_on": "a hydrogen-like model with r²SCAN's band mass", "above_valence_band_eV": 4.57, "below_conduction_band_eV": 0.07, "kind": "shallow donor"}, {"charges": "+1/0", "rests_on": "a hydrogen-like model with r²SCAN's band mass", "above_valence_band_eV": 4.62, "below_conduction_band_eV": 0.02, "kind": "shallow donor"}]}}, "DD-RSH-CAM": {"method": {"name": "DD-RSH-CAM supercell at one k-point, with the atoms relaxed from where r²SCAN left them after a search in PBEsol, and corrected for its size, with r²SCAN's changes of energy in a larger supercell of 190 atoms", "program": "Our DFT code, after the semilocal runs in VASP 6.6.1, with our own scripts for the search, the relaxations and the size correction", "known_error": "As it's run here, against 9 measured levels of interstitials (all in Si or Ge), this method was 0.23 eV off on average, or 20% of the gap (54% at worst), and mostly too high, where guessing mid-gap is 26% off. Any that it didn't find in the gap (2) count as at its edge. That missed our pass mark, since it lacked over a fifth of the levels. It gave no value for 1 more. The tests of the method as it's run here weren't blind: the calculation, and our rules for which values count, were refined after results on those cases had been seen, though nothing was fitted to them."}, "values": {"host_band_gap_eV": 5.89, "stable_charges": [2, 1, 0], "further_charges_may_be_stable": true, "transition_levels": [{"charges": "+2/+1", "rests_on": "a hydrogen-like model with r²SCAN's band mass", "above_valence_band_eV": 5.82, "below_conduction_band_eV": 0.07, "kind": "shallow donor"}, {"charges": "+1/0", "rests_on": "a hydrogen-like model with r²SCAN's band mass", "above_valence_band_eV": 5.87, "below_conduction_band_eV": 0.02, "kind": "shallow donor"}]}}}, "formation_energy_from_the_elements_in_mid_gap": {"about": "The guest comes from its element at 0 K, and any atom that it replaces returns to its own, so no compound limits their chemical potentials. The Fermi level is in the middle of HSE06's gap, and each method has its own lowest charge there. The elements have r²SCAN's structures and magnetic orders in each method, but for weak moments and moves worth under 0.05 eV, and any change that r²SCAN found in a larger supercell is added in each. Unless it's noted otherwise, the r²SCAN and rev-vdW-DF2 values are VASP's, shifted by our DFT code's difference from it on single points in r²SCAN. The HSE06 value comes from the same code and supercells as its levels, with no dispersion forces. The rev-vdW-DF2 value comes from single points in VASP on r²SCAN's structures and spins, at each charge within 0.5 eV of the lowest in r²SCAN. HSE06's and rev-vdW-DF2's formation energies haven't been checked against measurements.", "r²SCAN": {"program": "VASP, shifted towards our DFT code", "charge": 2, "energy_eV": 0.62}, "HSE06": {"program": "our DFT code", "charge": 2, "energy_eV": 0.74, "by_charge_with_fermi_level_at_valence_band_top_eV": {"+2": -3.89}}, "rev-vdW-DF2": {"program": "VASP, shifted towards our DFT code", "charge": 2, "energy_eV": 0.88}, "agreement": {"on_the_sign": "they agree", "spread_eV": 0.26, "spread_as_percent_of_the_mean_size": 35}}, "explaining_quantities": {"about": "These are for the first supercell, and the charges that came out stable, except those whose energy is only an estimate. Each functional relaxes from the last one's structure, and stops once it's predicted to gain under 8 meV more (16 in r²SCAN, after its first step), so distances may be a few hundredths of an Å off its own minimum, or still the last one's. One k-point can split bonds that should be equal, by as much as 6% for a soft centre in a narrow gap, and so a splitting of that size doesn't show a real distortion. A guest's move off its site may be false too. Orbitals are Kohn–Sham ones at the supercell's one k-point, which misses the band edges, and count from that functional's own valence-band top with no correction for the cell's charge, so they aren't transition levels. The nearest atoms needn't all be bonded.", "host_band_edges_on_r²SCAN's_structure_with_the_mean_potentials_aligned": {"r²SCAN": {"valence_band_top_eV": 0.0, "conduction_band_bottom_eV": 3.54}, "HSE06": {"valence_band_top_eV": -0.8, "conduction_band_bottom_eV": 3.83}}, "host_static_permittivity_in_r²SCAN_principal_values": [12.3, 12.3, 18.1], "r²SCAN": {"moments_and_shares": "within VASP's atomic spheres", "by_charge": {"+2": {"nearest_atoms_Å": {"O": [2.04, 2.04, 2.04, 2.04, 2.05, 2.05], "Ga": [2.34, 2.34]}, "largest_move_of_a_host_atom_Å": 0.4, "the_cell's_moment_μB": 0, "highest_filled_orbital": {"eV": 0.03, "percent_on_the_guest": 18}, "lowest_empty_orbital": {"eV": 4.55, "percent_on_the_guest": 1}}}}, "HSE06": {"moments_and_shares": "Hirshfeld's and Voronoi's, in our DFT code", "by_charge": {"+2": {"nearest_atoms_Å": {"O": [2.04, 2.04, 2.04, 2.04, 2.04, 2.04], "Ga": [2.34, 2.34]}, "largest_move_of_a_host_atom_Å": 0.4, "the_cell's_moment_μB": 0, "highest_filled_orbital": {"eV": -0.11, "percent_on_the_guest": 6}, "lowest_empty_orbital": {"eV": 5.66, "percent_on_the_guest": 1}}}}, "DD-RSH-CAM": {"moments_and_shares": "Hirshfeld's and Voronoi's, in our DFT code", "by_charge": {"+2": {"nearest_atoms_Å": {"O": [2.03, 2.03, 2.03, 2.03, 2.04, 2.04], "Ga": [2.35, 2.35]}, "largest_move_of_a_host_atom_Å": 0.4, "the_cell's_moment_μB": 0, "highest_filled_orbital": {"eV": -0.14, "percent_on_the_guest": 2}, "lowest_empty_orbital": {"eV": 7.0, "percent_on_the_guest": 1}}}}}, "structure": {"host": {"relaxed_in": "r²SCAN", "relaxed_by": "our DFT code", "cell": {"a": 4.986, "c": 13.444}, "sites": [["Ga", "12c", 0, 0, 0.1446], ["O", "18e", 0.3036, 0, 0.25]], "starting_structure": "a measured one from the Crystallography Open Database"}, "defect_in_r²SCAN": {"supercell_vectors_Å": [[-4.986, -8.635, 0.0], [-9.971, 0.0, 0.0], [-4.986, -2.878, -8.962]], "the_16_nearest_atoms_from_the_guest_by_charge_Å": {"+2": [["O", -0.89, -1.42, -1.16], ["O", -1.67, 0.08, 1.16], ["O", -0.77, 1.49, -1.16], ["O", 0.79, -1.48, 1.16], ["O", 1.69, -0.07, -1.16], ["O", 0.91, 1.42, 1.16], ["Ga", 0.01, 0.01, 2.34], ["Ga", 0.01, 0.01, -2.34], ["Ga", -2.54, -1.46, 0.32], ["Ga", -2.53, 1.48, -0.31], ["Ga", 0.0, -2.94, -0.32], ["Ga", 0.02, 2.94, 0.32], ["Ga", 2.55, -1.47, 0.32], ["Ga", 2.56, 1.46, -0.32], ["O", -3.21, -0.14, -1.1], ["O", -1.48, -2.85, 1.1]]}}}, "notes": {"on all the methods": ["Charges from +2 to 0 were calculated, in a supercell of 80 atoms whose images lie 10.0 Å apart. There, at one mean-value k-point, away from Γ, VASP relaxed twelve defect structures with PBEsol, and then, with r²SCAN, the best at each charge that the defect held. A relaxation stops, often at its first step in the second functional, once it is predicted to gain under 4 meV more in the first or 8 meV in the second (16 after its first step), and that gain is counted. One that runs out of steps may have up to 50 meV left. The size correction (after Kumagai and Oba) uses a static permittivity of 12.3 to 18.1 by axis. Of the structures in PBEsol, 4 began from random places, at a charge of +2. Where PBEsol left other forms near the best there, the lowest few were relaxed in r²SCAN too. That stage found no clearly lower state that is counted.", "No run was made at a negative charge, since the search stops where PBEsol shows no level of the defect's own for more electrons, so such a state isn't ruled out.", "Only its likeliest places and some random ones were calculated, so a lower one may have been missed.", "A guest that takes a host atom's site, and leaves that atom between the others, can count as this defect too, but the search often misses such forms. The values aren't compared with those of the two as separate defects, which may cost less.", "Only the nearest neighbours are listed, so longer bonds may be left out.", "Every value leaves out spin–orbit coupling, which in r²SCAN hardly changes the host's gap.", "The host was relaxed with its symmetry kept. On a coarser k-mesh that both codes took, VASP's gap with the supercell's PAW files differs from our DFT code's in HSE06 by −0.019 eV (−0.4%), and in DD-RSH-CAM by −0.041 eV (−0.7%). The conduction-band bottom is set by our DFT code's gap, so depths below it from VASP's cells would change by as much against VASP's own.", "DD-RSH-CAM's share of exact exchange comes from the electronic permittivity in r²SCAN, and wasn't made self-consistent. Fitted to the screening in the random-phase approximation on r²SCAN's bands, its inverse range is 1.53 Å⁻¹.", "The search can still miss a lower structure. In 91 settled defects of a random sample, twelve further random starting structures at each charge that they held lowered the least energy at some Fermi level by over 0.1 eV in 11, in r²SCAN's first supercell. The median of those falls was 0.4 eV (17% of the gap), and the largest 1.9 eV. Counting unstable charges too, 27 of 424 states fell by over 0.1 eV. This record's values include no such further random structures.", "To scale any error here, 0.1 eV is 2.2% of this crystal's gap in HSE06. The tests and other runs of ours that the methods' notes cite mostly used earlier builds of the programs."], "on r²SCAN": ["Aligned by the mean electrostatic potential, HSE06's valence-band top lies 0.80 eV below r²SCAN's, and its conduction-band bottom 0.29 eV above r²SCAN's, whose gap is 3.54 eV with the supercell's settings. Unless it is said below, a deep level stays put while those edges move, so its depth changes by that edge's shift.", "With r²SCAN, VASP also relaxed the states that are stable or nearly so in a larger supercell, of 190 atoms whose images lie 13.3 Å apart, and corrected them likewise. That changed their energies by +0.06 eV at +2. The results include those changes, while the structures are the first cell's. Any other charge takes the change of the nearest one that was repeated. Counting from the valence-band top, the first cell alone gave (+2/+1) shallow, about 0.071 eV from the conduction-band bottom by a hydrogen-like model; (+1/0) shallow, about 0.018 eV from the conduction-band bottom by a hydrogen-like model.", "The level (+2/+1) is shallow: no deeper state of its electron was found by a search that began in PBEsol, and a hydrogen-like model with a calculated band mass of 0.26 free-electron masses binds it by roughly 0.071 eV. The level (+1/0) is shallow: no deeper state of its electron was found by a search that began in PBEsol, and a hydrogen-like model with a calculated band mass of 0.26 free-electron masses binds it by roughly 0.018 eV.", "At a charge of +2, it has 6 O at 2.04 Å and 2 Ga at 2.34 Å.", "From its element at 0 K, whatever else that would form, it costs 0.41 eV less.", "O₂ is taken as no richer than at 1000 K and 1 bar, and all else is at 0 K. With the Fermi level less than 1.80 eV above the valence-band top its energy is below zero, so it would form until it had pushed the Fermi level back.", "HSE06 often makes so wide a gap too narrow, by a few tenths of an eV or, in the widest, by over 2 eV, so levels may lie further from one edge or both than is given, and one just inside the true gap may be missed. The edges' error also passes into the formation energies of charged states, and of those with a shallow or localised carrier.", "The chemical potentials rest on energies at 0 K in r²SCAN, by our DFT code, of the elements, the host and any competing phases, each relaxed within its symmetry and searched for lower magnetic states in small cells. Those phases were picked from lists of known and predicted crystals by earlier calculations and learned potentials' estimates, so one may have been missed. Unmeasured cells that seem to be only the host with a little of the guest weren't counted.", "The potentials depend on a compound of which our lists have no measured structure. If it isn't really so stable, the defect would usually cost less.", "By these energies, which may misrank them, this crystal lies at least 17 meV per atom above another form of its formula. Competing phases that are at least four fifths that formula were raised by as much for that part of their atoms, or that difference would count many times over."], "on HSE06": ["Our DFT code then relaxed the perfect cell and two of the defect's structures in HSE06, on the same lattice. The perfect cell's atoms hardly moved. The valence-band top and the gap of 4.64 eV are HSE06's by our DFT code for the crystal's own cell, whose atoms were relaxed likewise, but on a k-mesh and with its symmetry kept. That hardly changed the gap.", "At each structure's end our DFT code searched for a lower electronic state, with the net spin free. The atoms were held in that search, so it can miss a state that is lower only once they have moved. For the states that count it found none more than 0.03 eV lower.", "With r²SCAN, VASP also relaxed the states that are stable or nearly so in a larger supercell, of 190 atoms whose images lie 13.3 Å apart, and corrected them likewise. That changed their energies by +0.06 eV at +2. HSE06 wasn't run in that cell, and its energies at those charges are given the same changes. Any other charge takes the change of the nearest one that was repeated.", "As the Fermi level rises through the gap, the defect's charge goes from +2 to +1, then 0. (+2/+1) is shallow: no deeper state of its electron was found, and a hydrogen-like model with a calculated band mass of 0.26 free-electron masses binds it by roughly 0.071 eV. (+1/0) is shallow: no deeper state of its electron was found, and a hydrogen-like model with a calculated band mass of 0.26 free-electron masses binds it by roughly 0.018 eV. No negative state was found to be stable in the gap.", "Counting from the valence-band top, the study from r²SCAN's energies, in the same gap, has (+2/+1) shallow, about 0.071 eV from the conduction-band bottom by a hydrogen-like model; (+1/0) shallow, about 0.018 eV from the conduction-band bottom by a hydrogen-like model.", "At a charge of +2, it has 6 O at 2.04 Å and 2 Ga at 2.34 Å.", "In HSE06 some of the charge is in a band at a charge of +1, so that state is left out.", "The defect's own relaxation in HSE06 gained 0.02 eV at +2.", "These further numbers aren't settled. A state at a charge of +1 isn't counted, since some of the charge is in a band. If it is counted, then by HSE06's own states, at +2 and +1, (+2/+1) lies 0.53 eV inside the conduction band. The energy of so spread an electron depends on the cell. At its one k-point, the perfect crystal's lowest empty level lies 1.18 eV above the conduction-band bottom, and the electron gains up to 0.17 eV by exchange with itself.", "A shallow level's depth isn't the hybrid's own, since the model takes the mass and permittivity that the study in r²SCAN used. HSE06 often makes so wide a gap too narrow, by a few tenths of an eV or, in the widest, by over 2 eV, so levels may lie further from one edge or both than is given, and one just inside the true gap may be missed."], "on DD-RSH-CAM": ["Our DFT code then relaxed the perfect cell and two of the defect's structures in DD-RSH-CAM, on the same lattice. The perfect cell's atoms moved by up to 0.01 Å, which gained 0.00 eV, and the defect's structures were given the same moves beforehand. The valence-band top and the gap of 5.89 eV are DD-RSH-CAM's by our DFT code for the crystal's own cell, whose atoms were relaxed likewise, but on a k-mesh and with its symmetry kept. That hardly changed the gap. DD-RSH-CAM's share of exact exchange falls from 100% at short range to 25% at long range, which is the inverse of the crystal's electronic permittivity, and is half way between at 0.3 Å.", "At each structure's end our DFT code searched for a lower electronic state, with the net spin free. The atoms were held in that search, so it can miss a state that is lower only once they have moved. For the states that count it found none more than 0.03 eV lower.", "With r²SCAN, VASP also relaxed the states that are stable or nearly so in a larger supercell, of 190 atoms whose images lie 13.3 Å apart, and corrected them likewise. That changed their energies by +0.06 eV at +2. DD-RSH-CAM wasn't run in that cell, and its energies at those charges are given the same changes. Any other charge takes the change of the nearest one that was repeated.", "As the Fermi level rises through the gap, the defect's charge goes from +2 to +1, then 0. (+2/+1) is shallow: no deeper state of its electron was found, and a hydrogen-like model with a calculated band mass of 0.26 free-electron masses binds it by roughly 0.071 eV. (+1/0) is shallow: no deeper state of its electron was found, and a hydrogen-like model with a calculated band mass of 0.26 free-electron masses binds it by roughly 0.018 eV. No negative state was found to be stable in the gap.", "Counting from the valence-band top, the study from r²SCAN's energies, in HSE06's gap of 4.6 eV, has (+2/+1) shallow, about 0.071 eV from the conduction-band bottom by a hydrogen-like model; (+1/0) shallow, about 0.018 eV from the conduction-band bottom by a hydrogen-like model.", "At a charge of +2, it has 6 O at 2.03 Å and 2 Ga at 2.35 Å.", "In DD-RSH-CAM some of the charge is in a band at a charge of +1, so that state is left out.", "The defect's own relaxation in DD-RSH-CAM gained 0.03 eV at +2.", "These further numbers aren't settled. A state at a charge of +1 isn't counted, since some of the charge is in a band. If it is counted, then by DD-RSH-CAM's own states, at +2 and +1, (+2/+1) lies 0.30 eV inside the conduction band. The energy of so spread an electron depends on the cell. At its one k-point, the perfect crystal's lowest empty level lies 1.25 eV above the conduction-band bottom, and the electron gains up to 0.48 eV by exchange with itself.", "A shallow level's depth isn't the hybrid's own, since the model takes the mass and permittivity that the study in r²SCAN used. In our tests on oxides of Zn, Cd or main-group metals, DD-RSH-CAM's gap was usually wider than the measured one, in nine of them by 0.7 eV on average. So this gap may be too wide, and levels may lie nearer one edge or both than is given."]}, "run_times": ["HSE06 single point, with a search for lower states, in our DFT code (80 atoms): 212 s on 8 vCPUs (AMD EPYC).", "HSE06 relaxation, with a search for lower states, in our DFT code (80 atoms): 111 s on 8 vCPUs (AMD EPYC).", "HSE06 band edges of the host in our DFT code (10 atoms): 11 s on 16 vCPUs (AMD EPYC).", "HSE06 relaxation of the host's own cell in our DFT code (10 atoms): 19 s on 8 vCPUs (AMD EPYC).", "HSE06 relaxation, with a search for lower states, in our DFT code, 2 runs (81 atoms): 13 to 18 s each on one H200.", "DD-RSH-CAM single point, with a search for lower states, in our DFT code (80 atoms): 341 s on 8 vCPUs (AMD EPYC).", "DD-RSH-CAM relaxation, with a search for lower states, in our DFT code (80 atoms): 235 s on 8 vCPUs (AMD EPYC).", "DD-RSH-CAM band edges of the host in our DFT code (10 atoms): 16 s on 16 vCPUs (AMD EPYC).", "DD-RSH-CAM relaxation of the host's own cell in our DFT code (10 atoms): 51 s on 8 vCPUs (AMD EPYC).", "DD-RSH-CAM band edges of the host in our DFT code (10 atoms): 34 s on 8 vCPUs (AMD EPYC).", "DD-RSH-CAM relaxation, with a search for lower states, in our DFT code, 2 runs (81 atoms): 20 to 32 s each on one H200.", "HSE06 single point of a reference in our DFT code (2 atoms): 28 s on 8 vCPUs (AMD EPYC).", "r²SCAN single point, with a search for lower states, in our DFT code, 2 runs (80 to 81 atoms): 33 to 35 s each on 8 vCPUs (AMD EPYC).", "r²SCAN single point of a reference in our DFT code (2 atoms): 6 s on 8 vCPUs (AMD EPYC)."]}